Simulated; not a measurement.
{"formula": "C10H16BrN2S4Sb", "space_group": "P-1", "property": "spin–orbit splittings at the band edges", "method": {"name": "r²SCAN with spin–orbit coupling", "program": "dft", "known_error": "In our tests on 11 semiconductors with no atom heavier than tellurium, r²SCAN's split-off energies were typically 5% under the measured ones (in Carrier and Wei, arXiv:cond-mat/0403409), while its gaps are usually too narrow, and its spin splittings have had only one test against measurement (Sakano et al., arXiv:1205.3005)."}, "notes": ["The bands, and so the gap, were made self-consistent with spin–orbit coupling, with no atom moved.", "The crystal has an inversion, which with time reversal keeps every level twofold, so no band's spins are split.", "Coordinates of k are in the reciprocal axes of the conventional cell.", "The remaining notes are on the crystal's structure and ground state.", "In a crystal of molecules, the gap in r²SCAN+rVV10 was typically 35 to 45% narrower than by G₀W₀ in our tests."], "structure": {"cell": {"a": 6.278, "b": 10.375, "c": 13.134, "alpha": 110.17, "beta": 91.09, "gamma": 103.12}, "sites": [["N", "2i", 0.124, 0.2392, 0.0744], ["N", "2i", 0.3409, 0.8765, 0.5783], ["H", "2i", -0.003, 0.8504, 0.5664], ["H", "2i", 0.0474, 0.9082, 0.7488], ["H", "2i", 0.0664, 0.3736, 0.5853], ["H", "2i", 0.0492, 0.4276, 0.1726], ["H", "2i", 0.0986, 0.0352, 0.0793], ["H", "2i", 0.143, 0.6754, 0.9443], ["H", "2i", 0.1316, 0.9098, 0.4672], ["H", "2i", 0.121, 0.268, 0.2991], ["H", "2i", 0.2364, 0.6968, 0.7489], ["H", "2i", 0.1827, 0.6821, 0.3642], ["H", "2i", 0.1394, 0.6062, 0.5695], ["H", "2i", 0.2881, 0.8525, 0.8665], ["H", "2i", 0.2838, 0.5338, 0.4573], ["H", "2i", 0.3315, 0.1668, 0.158], ["H", "2i", 0.4395, 0.2448, 0.4975], ["H", "2i", 0.4916, 0.2438, 0.3645], ["Sb", "2i", 0.459, 0.6945, 0.1721], ["C", "2i", 0.0384, 0.6804, 0.8792], ["C", "2i", 0.0188, 0.1836, 0.2287], ["C", "2i", 0.1595, 0.7631, 0.8131], ["C", "2i", 0.1052, 0.6851, 0.4387], ["C", "2i", 0.1277, 0.8387, 0.5124], ["C", "2i", 0.1564, 0.1462, 0.1335], ["C", "2i", 0.2402, 0.2541, 0.9952], ["C", "2i", 0.235, 0.6289, 0.5063], ["C", "2i", 0.4315, 0.0047, 0.6495], ["C", "2i", 0.434, 0.7529, 0.5586], ["S", "2i", 0.2132, 0.3742, 0.9342], ["S", "2i", 0.2779, 0.1311, 0.671], ["S", "2i", 0.3153, 0.9502, 0.2814], ["S", "2i", 0.4229, 0.1516, 0.9475], ["Br", "2i", 0.471, 0.5015, 0.7328]], "relaxed_in": "r²SCAN+rVV10", "starting_structure": "a measured one from the Crystallography Open Database"}, "values": {"r²SCAN_gap_without_the_coupling_eV": 2.91, "r²SCAN_gap_with_the_coupling_eV": 2.87, "valence_top_at": "near k = (0.38, −0.25, 0.29)", "conduction_bottom_at": "zone-boundary point k = (0, 0, 0.5)", "valence_spin_splitting_meV": 0, "valence_spin_splitting_coefficient_α_eV_Å": 0, "conduction_spin_splitting_meV": 0, "conduction_spin_splitting_coefficient_α_eV_Å": 0}, "ground_state": {"method": "r²SCAN+rVV10", "program": "dft", "energy_above_hull_meV_per_atom": 136, "magnetic_order": "none"}, "notes_on_the_results": {"notes": ["Without the coupling, neither edge is a threefold level that lies clear of the other bands, so no split-off energy is given.", "The remaining notes are on the crystal's structure and ground state.", "Its volume ends 5% smaller than in the measured structure from which it began. The calculation leaves out thermal and zero-point expansion."]}, "run_times": {"this_property": ["r²SCAN single point, 2 runs (68 atoms): 12 s (18 k-points) and 22 s (72 k-points) on 16 vCPUs (AMD EPYC).", "r²SCAN single point with band energies, 2 runs (68 atoms, 18 k-points): 14 s (bands at 30 k-points) and 31 s (bands at 66 k-points) on 16 vCPUs (AMD EPYC).", "r²SCAN+SOC single point with band energies (68 atoms, 18 k-points, with a search for the band edges over many further k-points): 40 s on 16 vCPUs (AMD EPYC).", "Together these used 32 vCPU-minutes."]}}